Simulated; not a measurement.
{"formula": "C4H12N2O9SU", "space_group": "C2/m", "property": "orbital make-up of the electronic states", "method": {"name": "r²SCAN+rVV10, with Löwdin's projections of the states", "program": "our DFT code", "known_error": "In our tests on 61 crystals, our DFT code and VASP agreed within 0.05 eV on a centre and 1 point on a share nine times in ten, but another choice of orbitals often changes a share by 10 to 60% of itself, and typically moves a centre by 0.1 eV, or by 0.3 for an early metal's d and 0.7 for a metal's p."}, "notes": ["Our DFT code projects the states on free atoms' orbitals, made orthogonal by Löwdin's method, and our own script averages over energy, so counts and shares are approximate.", "A shell's centre is the mean energy of the middle 80% of its filled states, over all its element's atoms, and its marks are the means around their 10% and 90% points. Its count includes its share of the bonds, so a formally empty shell has one too.", "What a shell has below the lowest energy that is counted, as in the 2s bands of N, O and F, is left out, so its count can be short.", "Energies are from the valence-band top, and states are counted down to −12 eV. A shell may have gaps between its marks, so its centre is a mean and needn't be a level. Weight in a distant band can pull a mark far out, and the centre too.", "In reality the 5f states of U are much changed by spin–orbit coupling and by correlation, which are left out, so their figures are only a rough guide.", "The shares of the highest filled and the lowest empty state are means over any states that are degenerate with them. Those within 0.3 eV can differ, since a flatter band nearby can outweigh that state.", "The rest of the states lies in shells that aren't named, such as most elements' outer s, or in no orbital, as between the atoms. Most metals' empty p shells aren't projected on, so their neighbours' counts and shares take in part of that weight.", "The d shell of U is wide enough to take in part of the neighbours' states, so its weight in the filled states can be too high.", "The remaining notes are on the crystal's structure and ground state.", "The gap in r²SCAN+rVV10 is typically 20 to 30% too narrow, by our tests.", "With spin–orbit coupling a gap in r²SCAN+rVV10 is usually too narrow, so it needn't be nearer the real one than the gap without."], "structure": {"cell": {"a": 20.684, "b": 6.938, "c": 8.227, "beta": 96.12}, "sites": [["N", "4i", 0.0089, 0, 0.1945], ["N", "4i", 0.376, 0, 0.1666], ["H", "4i", 0.3781, 0, 0.9119], ["H", "4i", 0.3968, 0, 0.4234], ["H", "8j", 0.0466, 0.3712, 0.6853], ["H", "8j", 0.0574, 0.3705, 0.9757], ["H", "8j", 0.1356, 0.1973, 0.8336], ["H", "8j", 0.1927, 0.3289, 0.7288], ["H", "8j", 0.1997, 0.3289, 0.947], ["U", "4i", 0.1424, 0, 0.3557], ["C", "4i", 0.4129, 0, 0.0205], ["C", "4i", 0.4235, 0, 0.3168], ["C", "8j", 0.1662, 0.3246, 0.8359], ["O", "4i", 0.0456, 0, 0.8767], ["O", "4i", 0.1093, 0, 0.546], ["O", "4i", 0.1726, 0, 0.1623], ["O", "4i", 0.2486, 0, 0.4825], ["O", "4i", 0.2641, 0, 0.7809], ["O", "8j", 0.0395, 0.1553, 0.2337], ["O", "8j", 0.1613, 0.3295, 0.3792], ["S", "4i", 0.2956, 0, 0.6333]], "relaxed_in": "r²SCAN+rVV10", "starting_structure": "a measured one from the Crystallography Open Database"}, "values": {"filled_shells": {"N 2p": {"electrons_per_atom": 2.1, "centre_eV": -6.09, "lower_mark_eV": -8.0, "upper_mark_eV": -2.7}, "H 1s": {"electrons_per_atom": 0.6, "centre_eV": -3.95, "lower_mark_eV": -7.7, "upper_mark_eV": -2.5}, "U 6d": {"electrons_per_atom": 1.7, "centre_eV": -3.49, "lower_mark_eV": -7.7, "upper_mark_eV": -1.8}, "U 5f": {"electrons_per_atom": 2.6, "centre_eV": -1.52, "lower_mark_eV": -4.0, "upper_mark_eV": -0.3}, "C 2p": {"electrons_per_atom": 3.1, "centre_eV": -3.81, "lower_mark_eV": -6.3, "upper_mark_eV": -2.3}, "O 2p": {"electrons_per_atom": 4.6, "centre_eV": -2.62, "lower_mark_eV": -7.2, "upper_mark_eV": -0.4}, "S 3p": {"electrons_per_atom": 1.2, "centre_eV": -6.0, "lower_mark_eV": -6.7, "upper_mark_eV": -3.3}}, "shares_within_0.3_eV_of_the_valence_band_top_percent": {"O 2p": 89, "U 5f": 7, "C 2p": 1, "the rest": 3}, "shares_within_0.3_eV_of_the_conduction_band_bottom_percent": {"U 5f": 94, "O 2p": 4, "U 6d": 1, "the rest": 1}, "shares_of_the_highest_filled_state_percent": {"O 2p": 77, "U 5f": 16, "C 2p": 1, "the rest": 5}, "shares_of_the_lowest_empty_state_percent": {"U 5f": 95, "O 2p": 2, "U 6d": 1, "the rest": 2}}, "ground_state": {"method": "r²SCAN+rVV10", "program": "our DFT code", "energy_above_hull_meV_per_atom": 292, "magnetic_order": "none"}, "run_times": {"this_property": ["Our DFT code, r²SCAN+rVV10 single point with density of states (58 atoms, 48 k-points, 567-point k-mesh for the density of states): 4.2 min on 16 vCPUs (Intel Xeon)."]}}